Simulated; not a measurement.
{"formula": "Y3Au4Ga7", "space_group": "C2/m", "property": "Mössbauer parameters", "of": {"nucleus": "197Au"}, "method": {"name": "r²SCAN", "program": "dft", "known_error": "Those of linear gold(I) were 11 to 38% too small, and those of square-planar gold(III) up to 1.9 mm/s off, most of all where the measured one is near zero."}, "notes": ["Spin–orbit coupling is left out, which can move the gradients at and beside Au. In our tests it moved some heavy elements' by next to nothing, and Bi's in Bi₂Se₃ by over half.", "The line was fitted to shifts from −1.47 to +2.45 mm/s, so one outside that range may be further off."], "values": {"sites": {"Au1": {"isomer_shift_mm_per_s": null, "quadrupole_splitting_mm_per_s": 1.91, "Vzz_1e21_V_per_m2": 16.7, "asymmetry": 0.7, "Vzz_axis": "at 70° to its shortest bond (to Ga)"}, "Au2": {"isomer_shift_mm_per_s": null, "quadrupole_splitting_mm_per_s": 0.58, "Vzz_1e21_V_per_m2": 5.27, "asymmetry": 0.51, "Vzz_axis": "along a"}}}, "structure": {"cell": {"a": 16.057, "b": 4.305, "c": 9.695, "beta": 127.28}, "sites": [["Y", "2a", 0, 0, 0], ["Y", "4i", 0.3129, 0, 0.3102], ["Au", "4i", 0.1364, 0, 0.4085], ["Au", "4i", 0.3483, 0, 0.9789], ["Ga", "2c", 0, 0, 0.5], ["Ga", "4i", 0.1502, 0, 0.8715], ["Ga", "4i", 0.3295, 0, 0.7004], ["Ga", "4i", 0.4945, 0, 0.701]], "relaxed_in": "r²SCAN", "starting_structure": "a calculated one from the Alexandria database"}, "ground_state": {"method": "r²SCAN", "program": "dft", "energy_above_hull_meV_per_atom": 2, "magnetic_order": "none"}, "notes_on_the_results": {"notes": ["The parameters are for atoms at rest. Velocities are for the γ ray of 77.3 keV. The splitting has the sign of eQVzz, for the ground level's tabulated quadrupole moment Q of +547 mb (Stone, IAEA, INDC(NDS)-0833, 2021). A site's number counts its element's sites in the structure's order.", "At Au1 the isomer shift comes out as +3.77 mm/s.", "At Au2 the isomer shift comes out as +4.30 mm/s.", "By Löwdin's projections in the DFT code, Au1's d orbitals hold 9.54 electrons, and dxy + dx²−y² − (dxz + dyz)/2 − dz² is −0.02, with z along the axis of Vzz; Au2's d orbitals hold 9.51 electrons, and dxy + dx²−y² − (dxz + dyz)/2 − dz² is −0.04, with z along the axis of Vzz. These counts move charge from anions to cations, so they compare only between sites with like neighbours, and to about 0.03 electron. A positive imbalance makes Vzz more positive, but uneven p orbitals, which aren't counted, often outweigh it.", "The isomer shift is against a source in Pt, from the density at the nucleus by a straight line that is fitted to the measured shifts of 12 sites. It misses those by nearly a fifth of their range, so the shift isn't given as a value."]}, "run_times": {"this_property": ["r²SCAN single point with electric field gradients (14 atoms, 675 k-points): 58 s on 16 vCPUs (Intel Xeon).", "r²SCAN single point with electric field gradients on a coarser k-mesh as a check (14 atoms, 324 k-points): 1.8 min on 4 vCPUs (Intel Xeon).", "r²SCAN single point (14 atoms, 324 k-points): 23 s on 16 vCPUs (AMD EPYC).", "Together these used 29 vCPU-minutes."]}}